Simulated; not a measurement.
{"formula": "Na", "space_group": "Im-3m", "property": "the elastic constants, and the bulk, shear and Young's moduli, in a hybrid", "method": {"name": "small strains in a hybrid, starting from the crystal as relaxed in r²SCANh", "program": "dft", "run_in": "r²SCANh", "in_general": "The crystal is strained slightly along each independent direction, in the hybrid that relaxed it and its own magnetic order. Each cell's atoms are relaxed on a coarse k-mesh, and r²SCAN's change of stress on a fine one corrects for that, except in a magnetic or correlated insulator, or where a strain nearly closes r²SCAN's gap. The moduli are Hill's means at 0 K. The DFT code relaxes the crystal and each strained cell's atoms, and gives the stresses. Our own scripts combine them and fit the constants.", "caveats": ["Those differ slightly, which adds to the error of any difference between the runs, and can by itself fail a check."]}, "caution": "Some of these results are doubtful; see the notes after them.", "values": {"bulk_modulus_in_GPa": 8, "shear_modulus_in_GPa": null, "Young's_modulus_in_GPa": null}, "structure": {"cell": {"a": 4.224}, "sites": [["Na", "2a", 0, 0, 0]], "relaxed_in": "r²SCANh", "starting_structure": "a measured one from the Crystallography Open Database"}, "notes_on_the_results": {"notes": ["There are no reliable elastic constants in r²SCANh. The stiffness against some strain depends too strongly on the k-mesh. With 2,197 k-points on the coarse mesh in place of 1,331, the bulk and shear moduli are 7.8 and 2.5 GPa, and single strains' stiffnesses move by up to 61%.", "A linear fit to the stresses all the same gives, in GPa, C₁₁ = 9.3, C₁₂ = 7.0, C₄₄ = 6.8 (atoms relaxed under strains of about 2%). Hill's mean of those gives a bulk modulus of 7.8 GPa and a shear modulus of 3.4 GPa. These numbers may be far off, and don't count as results.", "Of them, the bulk modulus does hold on both meshes."], "on_the_method": {"caveats": ["There are no reliable elastic constants in r²SCANh. The stiffness against some strain depends too strongly on the k-mesh. With 2,197 k-points on the coarse mesh in place of 1,331, the bulk and shear moduli are 7.8 and 2.5 GPa, and single strains' stiffnesses move by up to 61%."]}}, "run_times": {"this_calculation": ["r²SCAN relaxation in a fixed cell for the elastic constants (1 atom, 22×22×22 k-mesh, 1 step): 4 s on 4 vCPUs (AMD EPYC).", "r²SCAN relaxation in a fixed cell for the elastic constants, 2 runs (1 atom, 22×22×22 k-mesh, 1 step): 4 to 7 s each on 16 vCPUs.", "r²SCANh relaxation in a fixed cell for the elastic constants, 2 runs (1 atom, 11×11×11 k-mesh, 1 step): 42 to 45 s each on 16 vCPUs.", "r²SCAN single point for the elastic constants, 4 runs (1 atom): from 4 s (11×11×11 k-mesh) to 5 s (13×13×13 k-mesh) on 4 vCPUs (AMD EPYC), summing to 19 s.", "r²SCAN single point for the elastic constants, 2 runs (1 atom, 22×22×22 k-mesh): 8 to 9 s each on 4 vCPUs (AMD EPYC).", "r²SCANh single point for the elastic constants, 2 runs (1 atom, 13×13×13 k-mesh): 38 to 47 s each on 16 vCPUs.", "Together these used 51 vCPU-minutes."]}}